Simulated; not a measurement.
{"formula": "Sr2EuRuO6", "space_group": "P2_1/c", "property": "band gap and magnetic moments under pressure", "method": {"name": "r²SCAN, from cells of slightly less and more volume with the shape and atoms relaxed, at 0 K", "program": "dft", "known_error": "In our tests of r²SCAN on nine mostly stiff crystals without moments, the gap's dE/d ln V was on average 1.0 eV from the measured one and its dE/dP 7 meV per GPa, though a soft crystal's error per GPa can be many times that, and those tests say nothing of a magnet's slopes."}, "notes": ["The remaining notes are on the crystal's structure and ground state.", "r²SCAN puts Eu's filled 4f levels too high, which narrows the gap of a compound of divalent Eu or closes it, and its volume can be 5% too small. It also binds trivalent Eu too weakly, by about 0.6 eV for each Eu atom beyond its usual error, in our test against measurement.", "Beside the open 4f shell of trivalent Ce, Eu or Yb, the gap in r²SCAN usually opens at the 4f levels, and was 4 to 8 times too narrow in our tests on five oxides.", "r²SCAN can choose the wrong magnetic order, or give one to a crystal that really has none."], "caution": "The crystal's structure or ground state is in some doubt; see the notes after the results.", "structure": {"cell": {"a": 5.786, "b": 5.887, "c": 9.987, "beta": 124.62}, "sites": [["Sr", "4e", 0.2614, 0.0408, 0.7508], ["Eu", "2a", 0, 0, 0], ["Ru", "2d", 0.5, 0, 0.5], ["O", "4e", 0.191, 0.0223, 0.2695], ["O", "4e", 0.272, 0.6929, 0.0412], ["O", "4e", 0.3543, 0.2301, 0.0444]], "relaxed_in": "r²SCAN", "starting_structure": "a calculated one from the Open Quantum Materials Database"}, "values": {"gap_slope_with_pressure_meV_per_GPa": 9.2, "gap_slope_with_log_volume_eV": -1.3, "least_direct_gap_slope_with_log_volume_eV": -1.28, "log_moment_slope_with_log_volume": 0.12, "hydrostatic_bulk_modulus_GPa": 141}, "ground_state": {"method": "r²SCAN", "program": "dft", "energy_above_hull_meV_per_atom": 0, "band_gap_eV": 0.45, "magnetic_order": "antiferromagnetic"}, "notes_on_the_results": {"notes": ["With 2% less and more volume (steps of 0.02 in ln V), and the shape and atoms relaxed, in the same magnetic order, the pressure changes by +2.96 and −2.70 GPa, which is a bulk modulus of 141 GPa. Each 1% of volume changes a by 0.33%, b by 0.34% and c by 0.32%, and the angles too.", "The r²SCAN gap changes by +24 meV when squeezed and by −28 meV when stretched, so dE/d ln V is −1.30 eV and dE/dP is 9.2 meV per GPa.", "The least direct gap changes by +24 meV when squeezed and by −27 meV when stretched, so its dE/d ln V is −1.28 eV and its dE/dP is 9.0 meV per GPa.", "The integral of the spin density's size, which is 0.91 μB per atom, changes by −0.25% when squeezed and by +0.24% when stretched, so d ln m/d ln V is 0.12.", "The remaining notes are on the crystal's structure and ground state.", "Its Eu has a moment of about 6 μB, which marks it as trivalent, or nearly so. The real trivalent ion has no moment in its ground state, since its orbital moment, which is left out here, cancels its spin. r²SCAN also puts its one empty majority-spin 4f level at or just above the Fermi level, which closes any real gap or makes it far too narrow.", "The ground state leaves out spin–orbit coupling, which is strong on Ru, and can change or remove the moments, and with them the order and any gap."]}, "run_times": {"this_property": ["r²SCAN relaxation in a fixed cell, 7 runs (20 atoms, 150 k-points, spin-polarised): from 35 s (1 step) to 2.2 min (4 steps) on 16 vCPUs (AMD EPYC), summing to 9.9 min.", "r²SCAN single point with band energies, 3 runs (20 atoms, 150 k-points, spin-polarised): from 41 s (bands at 85 k-points) to 68 s (bands at 83 k-points) on 16 vCPUs (AMD EPYC), summing to 2.6 min.", "Together these used 3.4 vCPU-hours."]}}